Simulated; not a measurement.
{"formula": "SrCr2(P2O7)2", "space_group": "P-1", "property": "relaxed structure and formation energy", "method": {"name": "r²SCAN+U (U = 1 eV on Cr)", "program": "dft", "known_error": "On oxides and halides with a U in our tests, it missed measured formation enthalpies by 0.03 eV per atom and volumes by 1% on average. Its competing phases and elements may have used any of our builds. Put on one zero, their energies agreed within 0.13 meV per atom in nine of ten, but about one magnetic run in fifty ended in another state."}, "notes": ["A learned potential took the relaxation's first steps, and DFT finished it. No distortion of lower symmetry was looked for, except any that an order of spins or orbitals brings, so the crystal may be unstable against one.", "The hull is built from a list of measured and predicted phases of these elements, in the same method. Most of those were relaxed by a learned potential and then loosely by DFT, which in a few left the potential's cell as it was.", "The energies of the metals with a U, and of O₂, F₂ and Cl₂, each have a shift that is fitted to measured formation enthalpies.", "A label such as Cr1 counts that element's sites, in the structure's order.", "The formation energy is relative to fcc Sr (ferromagnetic in r²SCAN, unlike the real metal; the moments lower that metal by about 8 meV per Sr atom), Cr's fitted energy, black P (measured enthalpies usually start from red P or else from white P, which lies higher) and O₂'s fitted energy.", "Our list of phases has no other structure of this formula, so none was compared.", "In our tests on oxides, the gap in r²SCAN with a U missed measured ones by 0.5 eV on average, and was about as often too wide as too narrow.", "r²SCAN+U can choose the wrong magnetic order, or give one to a crystal that really has none."], "caution": "Some of these results are doubtful; see the notes after them.", "values": {"formation_energy_eV_per_atom": -2.654, "energy_above_hull_meV_per_atom": 0, "band_gap_eV": 3.01, "gap_is_direct": false, "least_direct_gap_eV": 3.11, "density_g_per_cm3": 3.58, "volume_Å3_per_atom": 11.93, "magnetic_order": "ferromagnetic", "kind_of_order_is_decided_in_this_method": false, "net_moment_μB_per_formula_unit": 6.0, "dimensions_of_bonding": 3, "is_polar": false, "nearest_neighbours_Å": {"P–O": 1.49, "Cr–O": 1.94, "Sr–O": 2.47}, "neighbours": {"Sr": "8 O at 2.47 to 3.03 Å [2 more O at 3.38 Å]", "Cr1 and Cr2": "6 O at 1.94 to 2.03 Å [CrO₆ octahedron, angles 87 to 93°]", "P1 and P2": "4 O at 1.49 to 1.61 Å", "O1 and O7": "1 P at 1.51 to 1.55 Å, 1 Cr at 1.96 to 2.03 Å (P–O–Cr 124 to 154°) and 1 Sr at 2.76 to 3.03 Å", "O2 and O3": "1 P at 1.53 to 1.54 Å, 1 Cr at 1.95 to 2.03 Å (P–O–Cr 128 to 130°) and 1 Sr at 2.47 to 2.61 Å", "O4": "2 P at 1.59 and 1.61 Å (132° apart)", "O5 and O6": "1 P at 1.49 to 1.51 Å and 1 Cr at 1.94 to 1.95 Å (P–O–Cr 133 to 142°)"}, "shortest_distances_of_other_pairs_Å": {"Sr–P": 3.31, "Sr–Cr": 3.66}, "lowest_mixture_of_other_formulas": [{"formula": "Cr2P4O13", "space_group": "P2_1/c", "share_of_atoms": 0.452, "formation_energy_eV_per_atom": -2.445, "structure_is_from": "the Materials Project"}, {"formula": "CrPO4", "space_group": "Imma", "share_of_atoms": 0.286, "formation_energy_eV_per_atom": -2.47, "structure_is_from": "the Materials Project"}, {"formula": "Sr2P2O7", "space_group": "Pnma", "share_of_atoms": 0.262, "formation_energy_eV_per_atom": -3.117, "structure_is_from": "the Materials Project"}], "energy_above_that_mixture_meV_per_atom": -26}, "structure": {"cell": {"a": 4.777, "b": 7.084, "c": 7.736, "alpha": 90.43, "beta": 92.16, "gamma": 106.69}, "sites": [["Sr", "1a", 0, 0, 0], ["Cr", "1b", 0, 0, 0.5], ["Cr", "1e", 0.5, 0.5, 0], ["P", "2i", 0.0378, 0.6229, 0.7557], ["P", "2i", 0.3813, 0.7644, 0.304], ["O", "2i", 0.0967, 0.8152, 0.6619], ["O", "2i", 0.1139, 0.3539, 0.0768], ["O", "2i", 0.1775, 0.8968, 0.2985], ["O", "2i", 0.1887, 0.5477, 0.3549], ["O", "2i", 0.316, 0.5672, 0.7897], ["O", "2i", 0.3795, 0.1856, 0.5587], ["O", "2i", 0.4859, 0.7541, 0.1182]], "relaxed_in": "r²SCAN+U (U = 1 eV on Cr)", "before_relaxation": {"source": "a guess, made by putting other elements into another crystal's structure, and relaxing or resizing it with learned potentials", "space_group": "P-1", "cell": {"a": 4.801, "b": 7.035, "c": 7.856, "alpha": 90.04, "beta": 92.44, "gamma": 105.47}, "sites": [["Sr", "1a", 0, 0, 0], ["Cr", "1b", 0, 0, 0.5], ["Cr", "1e", 0.5, 0.5, 0], ["P", "2i", 0.0201, 0.6166, 0.7502], ["P", "2i", 0.3829, 0.7698, 0.2998], ["O", "2i", 0.0871, 0.8027, 0.6486], ["O", "2i", 0.1387, 0.3483, 0.0919], ["O", "2i", 0.179, 0.9045, 0.2965], ["O", "2i", 0.202, 0.5547, 0.3544], ["O", "2i", 0.2888, 0.5548, 0.7956], ["O", "2i", 0.3743, 0.1775, 0.5699], ["O", "2i", 0.4723, 0.7552, 0.1141]]}}, "notes_on_the_results": {"notes": ["Another state ties with parallel spins, which are shown by convention.", "The lowest orders that were compared lie within 1 meV per magnetic atom of each other, so in this method the crystal would order only below about 10 K, if at all, unless other pairs of spins couple more strongly.", "Through its 8 O, Sr shares edges with 4 Cr and 2 P, and corners with 4 P. Through its 6 O, each Cr shares edges with 2 Sr, and corners with 6 P. Through its 4 O, P1 shares an edge with 1 Sr, and corners with 3 Cr and 1 P (P–O–P 132°). Through its 4 O, P2 shares corners with 2 Sr, 3 Cr and 1 P (P–O–P 132°).", "The magnetic order is undecided, since the lowest states are too close to rank with confidence.", "The gap depends on the order: in r²SCAN+U and on the same k-points, another state, with opposed spins and no net moment, has a gap that is 0.24 eV wider.", "Occupations of the d shells' natural orbitals, out of 1 for each spin, with U = 1 eV on Cr: Cr1, majority 0.98, 0.97 × 2, 0.27, 0.26 and minority 0.22, 0.21, 0.09, 0.08, 0.07; Cr2, majority 0.98 × 2, 0.97, 0.29, 0.27 and minority 0.23, 0.21, 0.10, 0.08, 0.06.", "The band gap is indirect, from the zone-boundary point k = (0.5, 0, −0.5) to Γ. Both edges of the gap belong to the majority spin. The least direct gap within one spin lies at the zone-boundary point k = (0.5, 0, −0.5). Here k is in the reciprocal axes of the conventional cell."]}, "run_times": {"relaxation_and_ground_state": ["The learned potential PET-OMat, first guess at the structure, which DFT may not use (21 atoms): 14 s on 4 vCPUs (AMD EPYC).", "r²SCAN+U single point, 19 runs (spin-polarised): from 9 s (21 atoms, 48 k-points, light settings) to 47 s (42 atoms, 90 k-points) on 16 vCPUs (AMD EPYC), summing to 6.3 min.", "r²SCAN+U single point (21 atoms, 48 k-points, light settings): 20 s on 4 vCPUs (AMD EPYC).", "r²SCAN+U relaxation (21 atoms, 45 k-points, spin-polarised, 7 steps): 21 s on 16 vCPUs (AMD EPYC).", "r²SCAN+U single point with band energies, 2 runs (21 atoms, 180 k-points, spin-polarised): 31 s (bands at 59 k-points) and 49 s (bands at 171 k-points) on 16 vCPUs (AMD EPYC).", "Together these used 2.2 vCPU-hours."]}}